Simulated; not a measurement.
{"formula": "BaP3", "space_group": "P2_1/c", "property": "refractive index and optical absorption", "method": {"name": "r²SCAN+rVV10 by independent particles, moved to HSE06's gap, without excitons, local fields, phonons or spin–orbit coupling", "program": "dft", "known_error": "In our tests on 54 crystals with direct gaps over 1.2 eV, it missed the refractive index measured below the gap by 3% on average, while Abbe numbers were about a quarter too high, and absorption near the edge was often only half the measured."}, "notes": ["The onsets share the error of HSE06's gap. In our tests on 150 semiconductors to which it gave 1 to 4 eV, HSE06 missed the measured gap by 0.3 eV on average, and was up to about 1 eV too narrow in ionic ones.", "Coordinates of k are in the reciprocal axes of the conventional cell.", "The remaining notes are on the crystal's structure and ground state.", "A real form can lie above another if it is made at high pressure or temperature. DFT can also misrank two forms, as r²SCAN puts rutile above anatase, and hcp Co above bcc.", "The gap in r²SCAN+rVV10 is typically 20 to 30% too narrow, by our tests."], "values": {"refractive_index_at_long_wavelengths": 2.98, "electronic_permittivity": 8.87, "refractive_index_at_589_nm": 3.51, "refractive_index_at_589_nm_by_polarisation": {"nearly perpendicular to the bc plane": 3.26, "along b": 3.53, "at 5° from c": 3.73}, "birefringence_at_long_wavelengths": 0.277, "birefringence_at_589_nm": 0.469, "abbe_number": null, "onset_of_direct_absorption_at_1_per_μm_eV": 2.28, "onset_above_band_gap_eV": 0.23, "onset_of_direct_absorption_at_10_per_μm_eV": 2.5, "direct_absorption_at_589_nm_per_μm": 0, "efficiency_of_an_ideal_solar_cell_0.5_μm_thick_by_direct_absorption_percent": 15.9}, "structure": {"cell": {"a": 6.501, "b": 7.761, "c": 8.189, "beta": 104.83}, "sites": [["Ba", "4e", 0.1891, 0.1131, 0.3027], ["P", "4e", 0.1967, 0.7284, 0.5421], ["P", "4e", 0.3102, 0.5396, 0.1865], ["P", "4e", 0.4612, 0.6311, 0.4443]], "relaxed_in": "r²SCAN+rVV10", "starting_structure": "a calculated one from the Materials Project"}, "ground_state": {"method": "r²SCAN+rVV10", "program": "dft", "energy_above_hull_meV_per_atom": 12, "magnetic_order": "none"}, "notes_on_the_results": {"notes": ["Every transition is moved up by 0.46 eV, which makes the least direct gap 2.16 eV, as in HSE06. The band gap in HSE06 is 2.05 eV, and without phonons nothing is absorbed between the two.", "The transition across r²SCAN+rVV10's least direct gap, at a point near k = (0.5, 0.37, 0), is weak: its Kane energy 2|p|²/m is 0.26 eV, as a mean over polarisations. The first transition at that point whose mean Kane energy is 1 eV or more lies 1.09 eV higher.", "Some polarisation reaches 1 per μm at 2.19 eV, and at 2.31 eV all of them do, a spread of 0.12 eV.", "Up to 9 eV, the mean ε₂, smoothed, has a peak of 11 at 3.4 eV.", "The mean index rises by 0.7748 from 656 to 486 nm, for an Abbe number of 3.3, which doesn't count, since the crystal absorbs at or near those wavelengths.", "Sunlight (AM1.5G) offers 13.5 mA/cm² above the band gap of 2.05 eV, of which a film 500 nm thick on a mirror, with no reflection at its front, absorbs 9.9. With only the radiative loss of a perfect absorber with that gap, a film's efficiency would be 15.9%.", "The remaining notes are on the crystal's structure and ground state.", "The crystal lies 12 meV per atom above another structure of this formula, one from the Materials Project in space group C2/m."]}, "run_times": {"this_property": ["HSE06 single point with band energies (16 atoms, 24 k-points, bands at 11 k-points): 2.1 min on 16 vCPUs (AMD EPYC).", "r²SCAN+rVV10 single point with independent-particle optics, 2 runs (16 atoms, 48 k-points): 48 s (1 k-point for the optics, 48 empty bands) and 15 min (93 empty bands) on 4 vCPUs (Intel Xeon).", "Together these used 96 vCPU-minutes."]}}